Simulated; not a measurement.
{"formula": "TmNi10Si2", "space_group": "P4/nmm", "property": "Bader charges", "method": {"name": "r²SCAN, with Bader's analysis of the density", "program": "our DFT code", "known_error": "In our tests on ten compounds of lanthanides with 4f in the core, our DFT code's charge on the lanthanide was 0.03 to 0.08 e higher than VASP's, and no other element's differed by more."}, "notes": ["Sites are numbered by element in the order of the structure's list, and are given only where an element's atoms differ by 0.05 e or more.", "A Bader charge is not an oxidation state: in a salt it's usually smaller, and in an alloy it also counts how the atoms share the space.", "Our own script averages the atoms' charges, and gives any maximum of the density on a bond between two like atoms of a non-metal or metalloid to those atoms.", "Electrons between the atoms, as in an electride, count as an atom's unless the density has a maximum there.", "The remaining notes are on the crystal's structure and ground state.", "Tm is calculated as trivalent, with its 4f electrons held in the core, so their moment and levels are left out. Its PAW file is pslibrary's, regenerated with an added f projector that was set by agreement with VASP."], "caution": "The crystal's structure or ground state is in some doubt; see the notes after the results.", "structure": {"origin_choice": 2, "cell": {"a": 8.059, "c": 4.624}, "sites": [["Tm", "2c", 0.25, 0.25, 0.2206], ["Ni", "4d", 0, 0, 0], ["Ni", "8i", 0.25, 0.0272, 0.7295], ["Ni", "8i", 0.25, 0.6026, 0.2391], ["Si", "4e", 0, 0, 0.5]], "relaxed_in": "r²SCAN", "starting_structure": "a measured one from the Crystallography Open Database"}, "values": {"mean_charges_e": {"Tm": 1.69, "Ni": -0.25, "Si": 0.39}, "charges_of_unlike_sites_e": {"Ni1": -0.33, "Ni2": -0.35, "Ni3": -0.1}, "mean_basin_volumes_Å3": {"Tm": 13.3, "Ni": 11.5, "Si": 10.8}}, "ground_state": {"method": "r²SCAN", "program": "our DFT code", "energy_above_hull_meV_per_atom": 6, "magnetic_order_without_4f_moments": "ferromagnetic", "kind_of_order_is_decided_in_this_method": false}, "notes_on_the_results": {"notes": ["The remaining notes are on the crystal's structure and ground state.", "The magnetic order is undecided, since the lowest states are too close to rank with confidence. DFT often gives a metal weak moments, outside its 4f shells, that the real one lacks, so this one's may not be real. In the real crystal, ordered 4f spins can induce such weak moments, and set their order."]}, "run_times": {"this_property": ["Our DFT code, r²SCAN single point with Bader charges (26 atoms, 300 k-points, spin-polarised): 3.0 min on 16 vCPUs (AMD EPYC)."]}}